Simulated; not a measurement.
{"material": "amorphous SiO₂/largely crystalline HfO₂ with an oxide layer of 50% Ce and 50% Sc", "family": "dipole layers between amorphous silica and largely crystalline hafnia", "design": {"dopant": "Sc", "codopant": "Ce", "share": 50}, "added_cations_1e14_per_cm2": {"Ce": 3.63, "Sc": 3.63}, "method": "Learned potentials made this structure. NEP89 quenched the two films, and PET-MAD relaxed them, and then, with every mass set to 25 u, melted the middle of the stack at 5000 K, held it at 3200 K for 4.5 ps, cooled it to 1400 K in 9 ps and then to 100 K, and relaxed it. r²SCAN at 500 eV (PAW, Γ point, dipole correction) then relaxed it for up to 12 steps, towards 0.12 eV/Å. Atoms tagged 0 stayed where the potentials put them, and those tagged 2 moved as one body. The undoped stacks' and crystalline oxides' values were calculated beforehand in the DFT code, with the same PAW files. A threshold shift is the vacuum step of a blank, which is the same stack with a layer of HfO₂, less this stack's.", "check_against_measurements": "This method missed its check: for six elements, differences between mean shifts were 0.32 V off, where 0.25 was allowed and predicting no change gives 0.44. That supports a large change's direction, and not its size. The other quantities are unchecked. No measured shift was compared for Ce. Measured with Sc alone, in other stacks: −0.05 V for a whole film of its oxide, with fixed charge taken out (Adachi et al., ECS Transactions 11(4), 157, 2007).", "limits": "There is no silicon channel, gate metal or fixed charge, and the layer was put at the interface by hand. The potentials have no explicit long-range electrostatics. PET-MAD's energies favour large dipoles more than r²SCAN's do, so it probably exaggerates differences between layers. The slab's free faces can set its gap. The melt's height is fixed by an assumed volume for each oxide, which the added thickness mostly repeats.", "note": "This is one small glass. Its step scatters from glass to glass by 0.6 to 1.2 V, depending on the layer, so only the mean of many is a prediction. A state's shares are as the DFT code divides it among the atoms, and another division would give other shares.", "zero_of_the_shifts": "The blank only adds HfO₂ to HfO₂, which should shift nothing, yet its vacuum step lies 0.26 ± 0.05 V from that of the stack with no layer, for an unknown cause. So the zero of these shifts is unsure by about that much, and those from the blank were mostly more negative than the measured ones.", "threshold_shift_of_all_cells_V": {"mean": -0.417, "standard_error": 0.062, "cells": 126, "mean_from_the_stack_with_no_layer": -0.152}, "r2SCAN": {"vacuum_step_hafnia_less_silica_eV": -1.147, "slab_gap_eV": 1.761, "highest_filled_state_shares": {"O": 0.94, "Si": 0.01, "Hf": 0.02, "Sc": 0.02, "Ce": 0.01}, "lowest_empty_state_shares": {"O": 0.04, "Si": 0.0, "Hf": 0.0, "Sc": 0.0, "Ce": 0.96}, "threshold_shift_V": -0.275, "largest_force_left_eV_per_angstrom": 0.108, "dopants": {"Ce": {"effective_coordination_number": 4.5, "oxygen_bond_angstrom": 2.192, "share_of_its_oxygens_on_Si": 0.15, "share_of_its_oxygens_on_Hf": 0.8}, "Sc": {"effective_coordination_number": 4.55, "oxygen_bond_angstrom": 2.044, "share_of_its_oxygens_on_Si": 0.26, "share_of_its_oxygens_on_Hf": 0.68}}, "Si_O_Si_bridges": 43, "oxygens_on_one_Si": 10, "O_O_bonds": 0}, "structure_from_the_learned_potentials": {"cell_angstrom": [10.5, 10.5, 29.0], "elements": "O O Si O O O O O O Si Si O Si Si Si O O O Si O O O Si O O O Si Si O O Si O O O Si O Si O O Si O O O O O Si O Si O Si Si O O Si Si Si O O O O O Si O O O O Si Si O O O O Hf Hf O Hf O O Hf O Hf O O Hf Hf O Hf O Hf O O O O O O Hf O O O O O Hf O Hf O O Hf Hf O O Hf O O O O O O O O O Hf O O O O Hf O O Hf Hf Hf O O Hf O Hf Hf O O O O O Hf O Sc O Ce O O O O Ce O Ce Sc O O O O O O Sc Ce O O Sc", "tags": "1000010001111101010001000001111010010001110111011001110010010001001010101112121211112221212222111111221111212121222121221211221211112222222211221111111111111111111111", "positions_angstrom": [[4.842, 4.511, 9.98], [2.27, 1.735, 8.314], [4.449, 5.534, 6.116], [8.019, 7.15, 5.124], [8.524, 3.012, 6.348], [8.449, 4.138, 10.886], [5.318, 6.712, 5.375], [0.569, 9.319, 8.564], [6.514, 10.289, 7.614], [2.878, 0.775, 9.511], [4.397, 10.214, 13.512], [5.858, 8.521, 9.695], [7.366, 3.581, 11.99], [0.258, 0.728, 11.275], [6.81, 8.898, 8.431], [6.324, 2.644, 11.184], [5.598, 1.404, 5.751], [8.34, 8.968, 9.055], [6.651, 0.181, 6.016], [6.735, 7.722, 7.321], [9.37, 0.597, 7.767], [3.695, 4.734, 12.432], [8.494, 4.187, 7.461], [1.124, 5.967, 8.239], [9.398, 8.479, 6.814], [2.342, 7.92, 7.092], [1.857, 1.486, 6.726], [9.768, 3.518, 10.118], [4.243, 1.297, 10.219], [1.94, 1.96, 16.3], [3.532, 6.441, 15.335], [7.057, 4.287, 8.161], [4.922, 6.564, 11.602], [2.818, 5.676, 6.022], [5.484, 4.293, 8.506], [2.898, 0.009, 13.979], [4.62, 2.615, 6.249], [8.17, 0.663, 5.579], [8.886, 5.684, 7.044], [6.018, 9.022, 11.261], [2.56, 6.066, 10.358], [6.473, 0.076, 11.019], [1.88, 10.378, 6.494], [7.247, 8.224, 11.987], [10.027, 2.026, 10.609], [1.002, 5.903, 9.851], [4.791, 5.529, 7.711], [3.921, 5.478, 10.883], [7.348, 10.374, 16.416], [1.972, 9.331, 7.727], [1.638, 6.504, 6.773], [2.339, 7.028, 14.417], [4.943, 1.13, 12.856], [5.091, 5.581, 12.915], [9.27, 1.555, 6.444], [6.573, 7.714, 5.702], [10.498, 6.957, 10.468], [0.367, 1.914, 6.167], [4.869, 4.063, 5.516], [5.229, 9.594, 14.789], [4.868, 2.918, 7.85], [9.285, 6.987, 6.162], [3.149, 9.836, 8.719], [3.112, 4.861, 15.509], [9.59, 3.572, 8.489], [6.321, 9.27, 5.229], [5.454, 1.297, 11.321], [9.541, 9.507, 8.07], [1.779, 0.66, 10.676], [3.066, 2.214, 5.929], [0.59, 4.422, 10.411], [0.346, 6.641, 5.771], [5.373, 4.588, 19.673], [1.193, 0.885, 14.593], [3.852, 3.256, 19.513], [3.213, 0.75, 22.339], [0.525, 0.086, 17.829], [8.463, 9.842, 21.86], [5.163, 10.358, 19.694], [6.711, 7.436, 23.874], [9.426, 9.988, 16.731], [0.977, 3.032, 14.07], [0.313, 0.812, 12.863], [0.365, 7.519, 15.08], [10.212, 5.997, 22.35], [3.209, 4.623, 23.824], [8.466, 3.333, 23.447], [3.699, 7.265, 16.729], [4.964, 8.584, 23.445], [6.454, 7.49, 16.305], [1.464, 7.114, 22.058], [4.961, 1.868, 22.054], [4.963, 7.116, 22.056], [3.21, 9.874, 23.807], [6.851, 3.264, 19.232], [8.511, 2.271, 19.871], [10.231, 3.956, 16.72], [5.812, 8.73, 18.803], [0.805, 6.903, 17.095], [3.286, 0.443, 20.242], [10.211, 7.436, 23.873], [3.213, 5.997, 22.35], [2.121, 8.616, 19.132], [0.21, 2.178, 17.567], [6.63, 6.082, 20.269], [8.265, 5.99, 17.958], [6.712, 6.0, 22.348], [1.405, 10.452, 19.623], [10.216, 2.183, 23.867], [8.706, 1.501, 18.053], [8.463, 8.587, 23.445], [7.852, 5.755, 14.871], [8.468, 4.592, 21.868], [1.467, 1.867, 22.048], [1.458, 9.839, 21.86], [0.142, 5.539, 14.367], [6.715, 9.879, 23.817], [5.19, 4.989, 17.715], [4.968, 9.84, 21.861], [10.217, 4.626, 23.825], [2.454, 6.897, 18.337], [3.213, 2.18, 23.874], [1.718, 2.039, 18.961], [10.136, 0.826, 20.306], [4.958, 4.59, 21.868], [4.962, 3.333, 23.449], [10.043, 6.334, 20.066], [6.713, 4.626, 23.818], [5.716, 9.304, 16.764], [6.917, 5.445, 16.677], [1.987, 3.817, 19.935], [3.247, 5.799, 20.107], [8.461, 7.116, 22.056], [10.215, 0.748, 22.341], [6.713, 2.186, 23.87], [1.463, 8.583, 23.445], [6.713, 0.75, 22.342], [3.215, 7.434, 23.876], [10.212, 9.877, 23.816], [8.464, 1.867, 22.054], [9.914, 9.926, 10.927], [10.094, 3.485, 19.361], [1.465, 3.332, 23.446], [1.463, 4.588, 21.865], [6.822, 1.87, 17.092], [6.451, 4.777, 12.689], [3.589, 3.052, 17.07], [9.888, 1.374, 15.741], [6.812, 0.8, 20.249], [7.554, 3.551, 16.293], [5.158, 2.516, 16.079], [8.176, 7.61, 19.628], [1.755, 4.838, 18.3], [7.582, 7.754, 14.339], [9.306, 8.208, 11.395], [9.049, 8.155, 15.88], [4.706, 9.147, 12.252], [0.57, 9.55, 15.35], [8.953, 9.01, 18.492], [4.935, 6.297, 14.364], [5.108, 0.578, 17.815], [1.843, 4.71, 13.877], [9.346, 3.687, 14.788], [9.585, 7.85, 13.382], [8.159, 2.891, 13.187], [10.171, 5.37, 18.234]]}, "structure_after_r2SCAN": {"cell_angstrom": [10.5, 10.5, 29.0], "elements": "O O Si O O O O O O Si Si O Si Si Si O O O Si O O O Si O O O Si Si O O Si O O O Si O Si O O Si O O O O O Si O Si O Si Si O O Si Si Si O O O O O Si O O O O Si Si O O O O Hf Hf O Hf O O Hf O Hf O O Hf Hf O Hf O Hf O O O O O O Hf O O O O O Hf O Hf O O Hf Hf O O Hf O O O O O O O O O Hf O O O O Hf O O Hf Hf Hf O O Hf O Hf Hf O O O O O Hf O Sc O Ce O O O O Ce O Ce Sc O O O O O O Sc Ce O O Sc", "tags": "1000010001111101010001000001111010010001110111011001110010010001001010101112121211112221212222111111221111212121222121221211221211112222222211221111111111111111111111", "positions_angstrom": [[4.876, 4.488, 9.987], [2.27, 1.735, 8.314], [4.449, 5.534, 6.116], [8.019, 7.15, 5.124], [8.524, 3.012, 6.348], [8.593, 4.226, 10.88], [5.318, 6.712, 5.375], [0.569, 9.319, 8.564], [6.514, 10.289, 7.614], [2.946, 0.79, 9.493], [4.619, 10.282, 13.43], [5.88, 8.502, 9.689], [7.524, 3.578, 11.936], [0.347, 0.791, 11.239], [6.81, 8.898, 8.431], [6.504, 2.664, 11.065], [5.598, 1.404, 5.751], [8.348, 8.955, 9.053], [6.651, 0.181, 6.016], [6.735, 7.722, 7.321], [9.37, 0.597, 7.767], [3.909, 4.864, 12.444], [8.494, 4.187, 7.461], [1.124, 5.967, 8.239], [9.398, 8.479, 6.814], [2.342, 7.92, 7.092], [1.857, 1.486, 6.726], [9.874, 3.575, 10.091], [4.344, 1.298, 10.168], [2.366, 2.161, 16.054], [3.956, 6.618, 15.229], [7.057, 4.287, 8.161], [5.137, 6.616, 11.479], [2.818, 5.676, 6.022], [5.484, 4.293, 8.506], [3.107, 0.103, 13.784], [4.62, 2.615, 6.249], [8.17, 0.663, 5.579], [8.886, 5.684, 7.044], [6.162, 9.038, 11.217], [2.682, 6.118, 10.344], [6.606, 0.082, 10.887], [1.88, 10.378, 6.494], [7.417, 8.28, 11.937], [10.142, 2.102, 10.601], [1.122, 5.938, 9.849], [4.791, 5.529, 7.711], [4.051, 5.546, 10.87], [7.755, 10.363, 16.118], [1.972, 9.331, 7.727], [1.638, 6.504, 6.773], [2.754, 7.185, 14.313], [5.201, 1.176, 12.771], [5.358, 5.692, 12.822], [9.27, 1.555, 6.444], [6.573, 7.714, 5.702], [10.651, 7.02, 10.455], [0.367, 1.914, 6.167], [4.869, 4.063, 5.516], [5.411, 9.72, 14.744], [4.868, 2.918, 7.85], [9.285, 6.987, 6.162], [3.149, 9.836, 8.719], [3.544, 5.045, 15.462], [9.59, 3.572, 8.489], [6.321, 9.27, 5.229], [5.615, 1.324, 11.204], [9.541, 9.507, 8.07], [1.88, 0.696, 10.684], [3.066, 2.214, 5.929], [0.705, 4.458, 10.371], [0.346, 6.641, 5.771], [5.855, 4.836, 19.516], [1.483, 1.045, 14.419], [4.364, 3.444, 19.344], [3.789, 0.963, 22.147], [0.983, 0.26, 17.637], [9.039, 10.054, 21.668], [5.677, 10.603, 19.518], [7.288, 7.65, 23.682], [9.854, 10.102, 16.587], [1.269, 3.146, 13.825], [0.393, 0.846, 12.827], [0.792, 7.662, 14.936], [10.788, 6.21, 22.158], [3.785, 4.836, 23.632], [9.042, 3.546, 23.255], [4.188, 7.495, 16.589], [5.54, 8.797, 23.252], [6.9, 7.602, 16.207], [2.04, 7.326, 21.866], [5.537, 2.081, 21.861], [5.539, 7.329, 21.864], [3.787, 10.087, 23.615], [7.384, 3.572, 19.253], [8.965, 2.44, 19.667], [10.76, 4.103, 16.451], [6.02, 8.906, 18.634], [1.321, 7.045, 16.907], [3.822, 0.661, 20.037], [10.787, 7.649, 23.681], [3.789, 6.21, 22.158], [2.556, 8.796, 18.96], [0.649, 2.335, 17.365], [7.155, 6.332, 20.075], [8.808, 6.095, 17.775], [7.288, 6.213, 22.155], [1.926, 10.67, 19.413], [10.793, 2.396, 23.675], [9.109, 1.641, 17.856], [9.039, 8.8, 23.253], [8.23, 5.861, 14.691], [9.044, 4.805, 21.675], [2.043, 2.08, 21.856], [2.034, 10.052, 21.668], [0.518, 5.718, 14.191], [7.291, 10.092, 23.624], [5.687, 5.134, 17.533], [5.544, 10.053, 21.669], [10.794, 4.838, 23.632], [2.954, 7.083, 18.205], [3.789, 2.393, 23.682], [2.265, 2.225, 18.683], [10.711, 1.038, 20.112], [5.534, 4.802, 21.676], [5.538, 3.546, 23.256], [10.654, 6.497, 19.843], [7.289, 4.839, 23.626], [6.051, 9.358, 16.637], [7.414, 5.545, 16.538], [2.493, 3.964, 19.755], [3.818, 6.015, 19.917], [9.037, 7.329, 21.864], [10.791, 0.961, 22.148], [7.289, 2.399, 23.678], [2.039, 8.796, 23.253], [7.289, 0.964, 22.15], [3.791, 7.646, 23.684], [10.788, 10.09, 23.623], [9.04, 2.08, 21.862], [9.961, 10.04, 10.824], [10.611, 3.619, 19.095], [2.042, 3.545, 23.254], [2.039, 4.801, 21.673], [7.311, 1.854, 16.678], [6.641, 4.791, 12.618], [4.082, 3.141, 16.911], [10.232, 1.517, 15.589], [7.378, 0.984, 20.057], [8.057, 3.666, 16.15], [5.634, 2.686, 15.829], [8.828, 7.675, 19.452], [2.285, 5.024, 18.152], [7.997, 7.93, 14.275], [9.439, 8.293, 11.272], [9.508, 8.203, 15.822], [4.887, 9.17, 12.229], [0.934, 9.687, 15.209], [9.351, 9.242, 18.355], [5.32, 6.476, 14.237], [5.684, 0.808, 17.613], [2.209, 4.816, 13.886], [9.682, 3.828, 14.555], [9.878, 8.035, 13.257], [8.32, 2.885, 13.131], [10.726, 5.474, 17.952]]}, "run_times": ["melt and quench of 2 cells with the learned potential PET-MAD, 64 runs (166 atoms): 2,159 to 4,455 s each on 4 vCPUs (AMD EPYC, Intel Xeon).", "r²SCAN relaxation, 127 runs (166 atoms): 387 to 5,953 s each on 16 vCPUs (AMD EPYC, Intel Xeon).", "HSE06 single point, 4 runs (166 atoms): 468 to 1,099 s each on 16 vCPUs (AMD EPYC, Intel Xeon)."]}